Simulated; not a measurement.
{"formula": "LaAuGa4", "space_group": "P2_1/m", "property": "Mössbauer parameters", "of": {"nucleus": "197Au"}, "method": {"name": "r²SCAN", "program": "dft", "known_error": "Those of linear gold(I) were 11 to 38% too small, and those of square-planar gold(III) up to 1.9 mm/s off, most of all where the measured one is near zero."}, "notes": ["Spin–orbit coupling is left out, which can move the gradients at and beside Au. In our tests it moved some heavy elements' by next to nothing, and Bi's in Bi₂Se₃ by over half.", "The line was fitted to shifts from −1.47 to +2.45 mm/s, so one outside that range may be further off."], "caution": "Some of these results are doubtful; see the notes after them.", "structure": {"cell": {"a": 4.375, "b": 6.814, "c": 8.4, "beta": 105.21}, "sites": [["La", "2e", 0.3854, 0.25, 0.7702], ["Au", "2e", 0.7205, 0.25, 0.4428], ["Ga", "2a", 0, 0, 0], ["Ga", "2e", 0.5621, 0.25, 0.131], ["Ga", "4f", 0.1755, 0.0504, 0.3525]], "relaxed_in": "r²SCAN", "starting_structure": "a calculated one from the Alexandria database"}, "values": {"sites": {"Au": {"isomer_shift_mm_per_s": null, "quadrupole_splitting_mm_per_s": -0.12}}}, "ground_state": {"method": "r²SCAN", "program": "dft", "energy_above_hull_meV_per_atom": 109, "magnetic_order": "none"}, "notes_on_the_results": {"notes": ["The parameters are for atoms at rest. Velocities are for the γ ray of 77.3 keV. The splitting has the sign of eQVzz, for the ground level's tabulated quadrupole moment Q of +547 mb (Stone, IAEA, INDC(NDS)-0833, 2021).", "At Au the isomer shift comes out as +3.75 mm/s.", "At Au, a coarser mesh of k-points changes the quadrupole splitting by 0.04 mm/s.", "So its gradient, in 10²¹ V/m², isn't given as a value: Vzz = −1.10 towards a neighbouring Ga and η = 0.21.", "By Löwdin's projections in the DFT code, Au's d orbitals hold 9.49 electrons, and dxy + dx²−y² − (dxz + dyz)/2 − dz² is +0.02, with z along the axis of Vzz. These counts move charge from anions to cations, so they compare only between sites with like neighbours, and to about 0.03 electron. A positive imbalance makes Vzz more positive, but uneven p orbitals, which aren't counted, often outweigh it.", "The isomer shift is against a source in Pt, from the density at the nucleus by a straight line that is fitted to the measured shifts of 12 sites. It misses those by nearly a fifth of their range, so the shift isn't given as a value.", "The remaining notes are on the crystal's structure and ground state.", "The crystal's structure is within 0.1 Å of space group Cmcm."]}, "run_times": {"this_property": ["r²SCAN single point with electric field gradients (12 atoms, 750 k-points): 1.7 min on 4 vCPUs (Intel Xeon).", "r²SCAN single point with electric field gradients on a coarser k-mesh as a check (12 atoms, 396 k-points): 66 s on 4 vCPUs (Intel Xeon).", "r²SCAN single point (12 atoms, 396 k-points): 32 s on 16 vCPUs (Intel Xeon).", "Together these used 20 vCPU-minutes."]}}